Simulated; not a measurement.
{"formula": "TiNb2Sn", "space_group": "P4/mmm", "property": "relaxed structure and formation energy", "method": {"name": "r²SCAN", "program": "dft", "known_error": "On alloys and other crystals with few anions or none in our tests, it missed measured formation enthalpies by 0.05 eV per atom and volumes by 1.5% on average. Its competing phases and elements may have used any of our builds. Put on one zero, their energies agreed within 0.13 meV per atom in nine of ten, but about one magnetic run in fifty ended in another state."}, "notes": ["A learned potential took the relaxation's first steps, and DFT finished it. No distortion of lower symmetry was looked for, except any that an order of spins or orbitals brings, so the crystal may be unstable against one.", "The values with spin–orbit coupling rest on a further run, with no atom moved. All the others leave it out.", "The hull is built from a list of measured and predicted phases of these elements, in the same method. Most of those were relaxed by a learned potential and then loosely by DFT, which in a few left the potential's cell as it was.", "In our tests the cohesive energies of 22 transition metals missed by 0.4 eV per atom on average, and a compound carries its elements' errors in proportion.", "The states at the Fermi level are averaged over about 0.1 eV.", "The formation energy is relative to ω-Ti (lower in r²SCAN than its usual form), bcc Nb and grey Sn.", "r²SCAN puts grey tin, the reference for Sn, about 0.1 eV per atom too far below white tin, the metal (against the real difference in Mehl et al., arXiv:2010.07168). So a metal's formation energy can be about 0.1 eV too high for each Sn atom, as our fit to measured intermetallics also finds, with a wide scatter. That changes its energy above the hull only where elemental Sn is a competing phase."], "structure": {"cell": {"a": 4.009, "c": 4.559}, "sites": [["Ti", "1a", 0, 0, 0], ["Nb", "2e", 0, 0.5, 0.5], ["Sn", "1c", 0.5, 0.5, 0]], "relaxed_in": "r²SCAN", "before_relaxation": {"source": "a calculated one from the Alexandria database", "space_group": "P4/mmm", "cell": {"a": 4.027, "c": 4.566}, "sites": [["Ti", "1a", 0, 0, 0], ["Nb", "2e", 0, 0.5, 0.5], ["Sn", "1c", 0.5, 0.5, 0]]}}, "values": {"formation_energy_eV_per_atom": -0.245, "energy_above_hull_meV_per_atom": 48, "cohesive_energy_eV_per_atom": 5.45, "band_gap_eV": 0.0, "states_at_fermi_level_per_eV_per_atom": 0.68, "unenhanced_sommerfeld_coefficient_mJ_per_K2_per_mol_of_atoms": 1.6, "density_g_per_cm3": 7.99, "volume_Å3_per_atom": 18.32, "magnetic_order": "none", "formation_energy_with_spin_orbit_eV_per_atom": -0.245, "band_gap_with_spin_orbit_eV": 0.0, "states_at_fermi_level_with_spin_orbit_per_eV_per_atom": 0.68, "dimensions_of_bonding": 3, "is_polar": false, "nearest_neighbours_Å": {"Nb–Nb": 2.83, "Ti–Sn": 2.83}, "neighbours": {"Ti": "4 Sn at 2.83 Å and 8 Nb at 3.04 Å [cuboctahedron]", "Nb": "4 Nb at 2.83 Å, 4 Ti at 3.04 Å and 4 Sn at 3.04 Å [cuboctahedron]", "Sn": "4 Ti at 2.83 Å and 8 Nb at 3.04 Å [cuboctahedron]"}, "lowest_mixture_of_other_formulas": [{"formula": "Nb3Sn", "space_group": "Pm-3n", "share_of_atoms": 0.5, "formation_energy_eV_per_atom": -0.226, "structure_is_from": "the Materials Project"}, {"formula": "Ti2NbSn", "space_group": "Cmcm", "share_of_atoms": 0.5, "formation_energy_eV_per_atom": -0.358, "structure_is_from": "OQMD"}], "energy_above_that_mixture_meV_per_atom": 48}, "notes_on_the_results": {"notes": ["Another structure of this formula, one from OQMD in space group Ama2, lies 10 meV per atom below the crystal. That structure has a formation energy of −0.254 eV per atom and 18.4 Å³ per atom, and is listed with 8 atoms in its primitive cell. On its own mesh of k-points, that structure's gap is zero in r²SCAN.", "No lower state came from starting with parallel or opposed spins."]}, "run_times": {"relaxation_and_ground_state": ["The learned potential PET-MAD, first guess at the structure, which DFT may not use (4 atoms): 12 s on 4 vCPUs (AMD EPYC).", "r²SCAN single point, 9 runs: from 6 s (4 atoms, 432 k-points, spin-polarised, light settings) to 20 s (8 atoms, 216 k-points, spin-polarised, light settings) on 4 vCPUs, summing to 99 s.", "r²SCAN relaxation (4 atoms, 490 k-points, 5 steps): 12 s on 4 vCPUs (Intel Xeon).", "r²SCAN relaxation (4 atoms, 2,880 k-points, 5 steps): 11 s on 16 vCPUs (Intel Xeon).", "r²SCAN single point with band energies (4 atoms, 588 k-points, bands at 250 k-points): 6 s on 4 vCPUs (AMD EPYC).", "r²SCAN single point with density of states (4 atoms, 2,000 k-points): 19 s on 4 vCPUs (Intel Xeon).", "r²SCAN+SOC single point with density of states (4 atoms, 2,000 k-points): 31 s on 16 vCPUs (Intel Xeon).", "Together these used 21 vCPU-minutes."]}}